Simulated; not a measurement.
{"formula": "Ti4Ir2Zn3", "space_group": "C2/m", "property": "Mössbauer parameters", "of": {"nucleus": "193Ir"}, "method": {"name": "r²SCAN", "program": "dft", "known_error": "These runs use's own PAW data, which differ from the ground state's."}, "notes": ["Spin–orbit coupling is left out, which can move the gradients at and beside Ir. In our tests it moved some heavy elements' by next to nothing, and Bi's in Bi₂Se₃ by over half."], "structure": {"cell": {"a": 7.438, "b": 4.31, "c": 8.704, "beta": 90.77}, "sites": [["Ti", "4i", 0.0023, 0, 0.6721], ["Ti", "4i", 0.3348, 0, 0.1158], ["Ir", "4i", 0.3295, 0, 0.8178], ["Zn", "2a", 0, 0, 0], ["Zn", "4i", 0.3334, 0, 0.5082]], "relaxed_in": "r²SCAN", "starting_structure": "a calculated one from the Alexandria database"}, "values": {"sites": {"Ir": {"isomer_shift_mm_per_s": 2.32, "quadrupole_splitting_mm_per_s": 1.63, "Vzz_1e21_V_per_m2": 10.5, "asymmetry": 0.18, "Vzz_axis": "along its bonds to Ti and Zn"}}}, "ground_state": {"method": "r²SCAN", "program": "dft", "energy_above_hull_meV_per_atom": 82, "magnetic_order": "none"}, "notes_on_the_results": {"notes": ["The parameters are for atoms at rest. Velocities are for the γ ray of 73 keV. The splitting has the sign of eQVzz, for the ground level's tabulated quadrupole moment Q of +751 mb (Stone, IAEA, INDC(NDS)-0833, 2021).", "By Löwdin's projections in the DFT code, Ir's d orbitals hold 8.07 electrons, and dxy + dx²−y² − (dxz + dyz)/2 − dz² is −0.02, with z along the axis of Vzz. These counts move charge from anions to cations, so they compare only between sites with like neighbours, and to about 0.03 electron. A positive imbalance makes Vzz more positive, but uneven p orbitals, which aren't counted, often outweigh it.", "The isomer shift is against Ir metal, from the density at the nucleus by a straight line that is fitted to the measured shifts of 7 sites. So few sites make the known error itself unsure, and five of them are complex ions, which we calculated in salts of our own choice."]}, "run_times": {"this_property": ["r²SCAN single point with electric field gradients (9 atoms, 2,888 k-points): 38 s on 16 vCPUs (Intel Xeon).", "r²SCAN single point with electric field gradients on a coarser k-mesh as a check (9 atoms, 1,350 k-points): 62 s on 4 vCPUs (Intel Xeon).", "r²SCAN single point (9 atoms, 720 k-points): 16 s on 16 vCPUs (AMD EPYC).", "Together these used 19 vCPU-minutes."]}}